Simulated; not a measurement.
{"formula": "C5H3N3OS", "space_group": "C2/c", "property": "spin–orbit splittings at the band edges", "method": {"name": "r²SCAN with spin–orbit coupling", "program": "dft", "known_error": "In our tests on 11 semiconductors with no atom heavier than tellurium, r²SCAN's split-off energies were typically 5% under the measured ones (in Carrier and Wei, arXiv:cond-mat/0403409), while its gaps are usually too narrow, and its spin splittings have had only one test against measurement (Sakano et al., arXiv:1205.3005)."}, "notes": ["The bands, and so the gap, were made self-consistent with spin–orbit coupling, with no atom moved.", "The crystal has an inversion, which with time reversal keeps every level twofold, so no band's spins are split.", "Coordinates of k are in the reciprocal axes of the conventional cell.", "The remaining notes are on the crystal's structure and ground state.", "In a crystal of molecules, the gap in r²SCAN+rVV10 was typically 35 to 45% narrower than by G₀W₀ in our tests."], "values": {"r²SCAN_gap_without_the_coupling_eV": 2.63, "r²SCAN_gap_with_the_coupling_eV": 2.63, "valence_top_at": "Γ", "conduction_bottom_at": "zone-boundary point k = (1, 0, 0)", "valence_spin_splitting_meV": 0, "valence_spin_splitting_coefficient_α_eV_Å": 0, "conduction_spin_splitting_meV": 0, "conduction_spin_splitting_coefficient_α_eV_Å": 0}, "structure": {"cell": {"a": 12.229, "b": 6.141, "c": 16.308, "beta": 95.8}, "sites": [["C", "8f", 0.1239, 0.1042, 0.0033], ["C", "8f", 0.1329, 0.0318, 0.9199], ["C", "8f", 0.1375, 0.0055, 0.27], ["C", "8f", 0.1477, 0.1811, 0.3961], ["C", "8f", 0.1499, 0.2018, 0.3106], ["H", "8f", 0.1353, 0.0244, 0.7045], ["H", "8f", 0.1564, 0.3148, 0.4395], ["H", "8f", 0.16, 0.3543, 0.2794], ["O", "8f", 0.1304, 0.0138, 0.5636], ["N", "8f", 0.0965, 0.4899, 0.1386], ["N", "8f", 0.1013, 0.4072, 0.0776], ["N", "8f", 0.1054, 0.334, 0.0072], ["S", "8f", 0.1232, 0.2046, 0.836]], "relaxed_in": "r²SCAN+rVV10", "starting_structure": "a measured one from the Crystallography Open Database"}, "ground_state": {"method": "r²SCAN+rVV10", "program": "dft", "energy_above_hull_meV_per_atom": 389, "magnetic_order": "none"}, "notes_on_the_results": {"notes": ["Without the coupling, neither edge is a threefold level that lies clear of the other bands, so no split-off energy is given.", "The remaining notes are on the crystal's structure and ground state.", "Its volume ends 5% smaller than in the measured structure from which it began. The calculation leaves out thermal and zero-point expansion."]}, "run_times": {"this_property": ["r²SCAN single point, 2 runs (52 atoms): 5 s (16 k-points) and 38 s (72 k-points) on 16 vCPUs.", "r²SCAN single point with band energies, 3 runs (52 atoms, 16 k-points): from 15 s (bands at 11 k-points) to 18 s (bands at 46 k-points) on 16 vCPUs, summing to 50 s.", "r²SCAN+SOC single point with band energies (52 atoms, 16 k-points, with a search for the band edges over many further k-points): 15 s on 16 vCPUs (AMD EPYC).", "Together these used 29 vCPU-minutes."]}}